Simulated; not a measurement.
{"formula": "Ag4V2O7", "space_group": "Pbca", "property": "a calculation that gave no result", "of": "relaxed structure and ground state", "method": {"name": "vdW-DF2", "program": "VASP 6.6.1", "in_general": "The crystal is relaxed with density functional theory in VASP, a plane-wave PAW code, using vdW-DF2, a nonlocal van der Waals functional, with spin. DFT starts from a learned potential's guess (PET-MAD or PET-OMat) where that lies near the starting structure, and from the starting structure too where the guess goes far. A few collinear magnetic orders are tried wherever a moment survives, and the relaxation keeps the starting symmetry unless such an order lowers it. All this is at 0 K, for perfectly ordered crystals, without zero-point energy, spin–orbit coupling or a Hubbard U. VASP gives the energies, forces and stresses, and our own optimiser moves the atoms and the cell, with the stress corrected for the finite cutoff."}, "notes": ["Its times may leave out other runs that it had begun."], "structure": {"relaxed_in": null, "starting_structure": "a measured one from the Crystallography Open Database", "before_relaxation": {"space_group": "Pbca", "cell": {"a": 10.89, "b": 13.925, "c": 18.82}, "sites": [["Ag", "8c", 0.0009, 0.1409, 0.0898], ["Ag", "8c", 0.0018, 0.6235, 0.9165], ["Ag", "8c", 0.0091, 0.1146, 0.4176], ["Ag", "8c", 0.009, 0.1303, 0.9141], ["Ag", "8c", 0.2228, 0.1011, 0.6733], ["Ag", "8c", 0.2485, 0.1221, 0.3294], ["Ag", "8c", 0.2493, 0.1295, 0.8355], ["Ag", "8c", 0.2488, 0.1576, 0.161], ["V", "8c", 0.0142, 0.7493, 0.743], ["V", "8c", 0.0174, 0.0166, 0.2421], ["V", "8c", 0.2451, 0.0032, 0.9981], ["V", "8c", 0.2446, 0.7291, 0.5012], ["O", "8c", 0.01, 0.0818, 0.7089], ["O", "8c", 0.032, 0.622, 0.2105], ["O", "8c", 0.065, 0.5067, 0.3347], ["O", "8c", 0.085, 0.74, 0.324], ["O", "8c", 0.095, 0.6945, 0.6786], ["O", "8c", 0.127, 0.6926, 0.0009], ["O", "8c", 0.132, 0.0846, 0.0049], ["O", "8c", 0.144, 0.2381, 0.7584], ["O", "8c", 0.159, 0.5031, 0.0694], ["O", "8c", 0.168, 0.232, 0.4251], ["O", "8c", 0.168, 0.6114, 0.5003], ["O", "8c", 0.172, 0.0289, 0.2271], ["O", "8c", 0.172, 0.2333, 0.5783], ["O", "8c", 0.179, 0.5078, 0.9175]]}}, "notes_on_the_results": {"notes": ["It was stopped before it finished."]}, "run_times": {"this_calculation": ["The learned potential PET-OMat, first guess at the structure, which DFT may not use (208 atoms): 1.9 min on 4 vCPUs (AMD EPYC).", "VASP, vdW-DF2 single point, 2 runs (208 atoms, 2 k-points, spin-polarised, light settings): 2.8 to 3.3 h each on 32 vCPUs (AMD EPYC).", "The learned potential PET-OMat, finite-difference Hessian to precondition DFT's relaxation, 2 runs (208 atoms): 93 s to 2.1 min each on 4 vCPUs (AMD EPYC).", "VASP, vdW-DF2 relaxation, unfinished, 2 runs (208 atoms, 2 k-points): 5.0 h each on 32 vCPUs.", "Together these used 517 vCPU-hours."]}}